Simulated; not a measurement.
{"formula": "ScNi5P2", "space_group": "Immm", "property": "optical response and colour of a metal", "method": {"name": "r²SCAN", "program": "dft", "known_error": "In our tests on 21 metals, its reflectance near 633 nm missed the measured one by 4 percentage points in the median, but by 19 to 28 in copper, TiN and AuAl₂, and in an earlier test by 38 in VN."}, "notes": ["The spectrum is that of independent particles, without local fields or spin–orbit coupling. The free electrons' damping isn't calculated, but taken as 0.1 eV. The transitions between bands are smeared by 0.1 eV, and their lifetimes, which would smooth peaks and dips, are left out.", "A reflectance is a flat surface's at normal incidence, and the colour is that of its mirror reflection in daylight. They and ε are means over polarisations. The film is free-standing and has that mean ε, and the sunlight is AM1.5G. The sphere is far smaller than the wavelength, and a value for a range is a mean over photon energy.", "These are the figures of the magnetic order that is given, and can change much with that order. The plasma energy and colour can be far off if the moments are false.", "The lowest plasmon is taken as the first energy at which ε₁ rises through zero with an ε₂ under 2, or under 5 if that zero is sharp. The strongest peak of energy loss can lie far higher. Over 8 eV ε₁ often grazes zero, so the plasmon can be many eV wide, and another zero could have counted. Its energy hasn't been tested against measurement."], "caution": "The crystal's structure or ground state is in some doubt; see the notes after the results.", "values": {"unscreened_plasma_energy_of_free_electrons_eV": 3.22, "least_unscreened_plasma_energy_over_polarisations_eV": 2.94, "polarisation_of_plasmon_and_onset": "along c", "lowest_plasmon_eV": 19.71, "interband_onset_eV": null, "reflectance_percent": {"450 nm": 43, "550 nm": 50, "633 nm": 55, "650 nm": 56}, "permittivity_at_633_nm": {"ε1": -3.5, "ε2": 16}, "interband_ε2": {"0.5 eV": 64, "0.75 eV": 45, "1 eV": 34, "1.25 eV": 30, "1.5 eV": 24, "2 eV": 15, "3 eV": 12, "5 eV": 6.3}, "plasmonic_quality_−ε1/ε2_at_633_nm": 0.22, "colour_CIELAB": {"L*": 76, "a*": 2, "b*": 8, "C*": 8}, "sunlight_absorbed_by_an_opaque_piece_percent": 44, "daylight_through_a_10_nm_film_percent": 31, "width_of_hyperbolic_range_eV": 0.0, "absorption_of_a_small_sphere_in_water_um2_per_um3": {"400 to 700 nm": 19, "700 to 1350 nm": 5.5}, "mean_interband_ε2_from_800_to_2500_nm": 37}, "structure": {"cell": {"a": 3.555, "b": 6.402, "c": 8.528}, "sites": [["Sc", "2a", 0, 0, 0], ["Ni", "2d", 0.5, 0, 0.5], ["Ni", "8l", 0, 0.1911, 0.3496], ["P", "4j", 0.5, 0, 0.2468]], "relaxed_in": "r²SCAN", "starting_structure": "a calculated one from the Alexandria database"}, "ground_state": {"method": "r²SCAN", "program": "dft", "energy_above_hull_meV_per_atom": 38, "magnetic_order": "ferromagnetic", "kind_of_order_is_decided_in_this_method": false}, "notes_on_the_results": {"notes": ["The free electrons' plasma energy is 3.22 eV (2.9 along a, 3.3 along b and 3.4 along c). The plasmon is given for light polarised along c, where the crystal conducts best. That polarisation's ε₁ first rises through zero at 2.41 eV, but with an ε₂ of 9.9 that is too damped to count as a plasmon. The lowest zero that is sharp, or has little loss, is the plasmon at 19.71 eV.", "For light polarised along c, the ε₂ of the transitions between bands is already over 1 at 0.3 eV, the lowest energy that is looked at, so no onset is given. A clear window, in which it stays under 1 just above the plasmon, is looked for only where the plasmon lies under 5 eV.", "At 633 nm, by axis, ε is 2.1 + 17i along a, −9.3 + 18i along b and −3.3 + 14i along c. Depending on the polarisation, it reflects 49% along a, 64% along b and 53% along c, a contrast of 15 points.", "The absorption of a small sphere of it in water has no strong, clear peak between 0.5 and 5 eV, but rises to 55 μm² per μm³ by 5 eV. The sphere's plasmon needs ε₁ near −3.5 and a small ε₂.", "From 1.34 eV to 3.28 eV, ε₁ is negative for one polarisation and positive for another, and that is the widest of several such stretches. But to count as hyperbolic it has to be larger in size than ε₂ in both, and no such range is 0.05 eV wide. Within that stretch it comes nearest at 1.60 eV, where ε is 4.4 + 19i along a, −9.7 + 29i along b and −6.4 + 21i along c.", "The remaining notes are on the crystal's structure and ground state.", "The magnetic order is undecided, since the lowest states are too close to rank with confidence. DFT often gives a metal weak moments that the real one lacks, so this one's may not be real."]}, "run_times": {"this_property": ["r²SCAN single point with independent-particle optics (8 atoms, 864 k-points, 432-point k-mesh for the optics, 120 bands, k·p interpolation between the k-points, spin-polarised): 58 s on 16 vCPUs (AMD EPYC)."]}}